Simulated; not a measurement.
{"formula": "Sr5Si6", "space_group": "Cmmm", "property": "Bader charges", "method": {"name": "r²SCAN, with Bader's analysis of the density", "program": "our DFT code", "known_error": "In our tests on over 100 crystals, our DFT code's and VASP's mean charges of an element differed by 0.01 e in the median, and by about 0.3 e at most, in perchlorates, where our DFT code's match a calculation with all the electrons."}, "notes": ["Sites are numbered by element in the order of the structure's list, and are given only where an element's atoms differ by 0.05 e or more.", "A Bader charge is not an oxidation state: in a salt it's usually smaller, and in an alloy it also counts how the atoms share the space.", "Our own script averages the atoms' charges, and gives any maximum of the density on a bond between two like atoms of a non-metal or metalloid to those atoms.", "Electrons between the atoms, as in an electride, count as an atom's unless the density has a maximum there."], "structure": {"cell": {"a": 4.03, "b": 29.849, "c": 4.807}, "sites": [["Sr", "2a", 0, 0, 0], ["Sr", "4i", 0, 0.3869, 0], ["Sr", "4j", 0, 0.197, 0.5], ["Si", "4i", 0, 0.2742, 0], ["Si", "4j", 0, 0.0853, 0.5], ["Si", "4j", 0, 0.4594, 0.5]], "relaxed_in": "r²SCAN", "starting_structure": "a calculated one from the Alexandria database"}, "values": {"mean_charges_e": {"Sr": 1.29, "Si": -1.07}, "charges_of_unlike_sites_e": {"Sr1": 1.33, "Sr2": 1.27, "Sr3": 1.28, "Si1": -1.28, "Si2": -1.09, "Si3": -0.84}, "mean_basin_volumes_Å3": {"Sr": 21.0, "Si": 30.7}}, "ground_state": {"method": "r²SCAN", "program": "our DFT code", "energy_above_hull_meV_per_atom": 10, "magnetic_order": "none"}, "run_times": {"this_property": ["Our DFT code, r²SCAN single point with Bader charges (11 atoms, 432 k-points): 9 s on 16 vCPUs (AMD EPYC)."]}}